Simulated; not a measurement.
{"formula": "Hf3TaB4", "space_group": "Pm", "property": "electric field gradients and quadrupole couplings", "method": {"name": "r²SCAN", "program": "dft", "known_error": "In our tests on 74 crystals, 83 quadrupole couplings of various elements lay typically 10% from the measured ones, and within 25% four times in five, though small ones can be far off."}, "notes": ["The gradients are for atoms at rest. Vzz is the tensor's principal value of largest size. A coupling is the size of eQVzz/h, for the isotope's tabulated quadrupole moment Q (Stone, IAEA, INDC(NDS)-0833, 2021). A site's number counts its element's sites in the structure's order.", "Spin–orbit coupling is left out, which can move the gradients at and beside Hf and Ta. In our tests it moved some heavy elements' by next to nothing, and Bi's in Bi₂Se₃ by over half."], "caution": "Some of these results are doubtful; see the notes after them.", "values": {"sites": {"Hf1": {"Vzz_1e21_V_per_m2": -11.4, "asymmetry": 0.94, "isotope": "177Hf", "quadrupole_coupling_size_MHz": 932, "highest_NQR_line_MHz": 181}, "Hf2": {"Vzz_1e21_V_per_m2": 10.3, "asymmetry": 0.78, "isotope": "177Hf", "quadrupole_coupling_size_MHz": 841, "highest_NQR_line_MHz": 168}, "Hf3": {"Vzz_1e21_V_per_m2": 14.8, "asymmetry": 0.94, "isotope": "177Hf", "quadrupole_coupling_size_MHz": 1204, "highest_NQR_line_MHz": 234}, "Ta": {"Vzz_1e21_V_per_m2": 13.5, "asymmetry": 0.27, "isotope": "181Ta", "quadrupole_coupling_size_MHz": 1032, "highest_NQR_line_MHz": 220}, "B1": {"Vzz_1e21_V_per_m2": -0.35, "asymmetry": 0.3, "Vzz_axis": "at 87° to its shortest bond (to B)", "isotope": "11B", "quadrupole_coupling_size_MHz": 0.341, "highest_NQR_line_MHz": 0.173}, "B2": {"Vzz_1e21_V_per_m2": -0.32, "asymmetry": 0.13, "Vzz_axis": "at 86° to its shortest bond (to B)", "isotope": "11B", "quadrupole_coupling_size_MHz": 0.314, "highest_NQR_line_MHz": 0.157}, "B3": {"Vzz_1e21_V_per_m2": -0.5, "asymmetry": 0.37, "Vzz_axis": "at 89° to its shortest bond (to B)", "isotope": "11B", "quadrupole_coupling_size_MHz": 0.491, "highest_NQR_line_MHz": 0.251}, "B4": {"Vzz_1e21_V_per_m2": -0.43, "asymmetry": 0.29, "Vzz_axis": "at 87° to its shortest bond (to B)", "isotope": "11B", "quadrupole_coupling_size_MHz": 0.42, "highest_NQR_line_MHz": 0.213}}}, "structure": {"cell": {"a": 4.866, "b": 3.183, "c": 6.426, "beta": 90.68}, "sites": [["Hf", "1a", 0, 0, 0], ["Hf", "1a", 0.2516, 0, 0.4936], ["Hf", "1b", 0.5031, 0.5, 0.8498], ["Ta", "1b", 0.7499, 0.5, 0.3529], ["B", "1a", 0.4796, 0, 0.1472], ["B", "1a", 0.7761, 0, 0.6385], ["B", "1b", 0.2898, 0.5, 0.2029], ["B", "1b", 0.9693, 0.5, 0.6975]], "relaxed_in": "r²SCAN", "starting_structure": "a guess, made by putting other elements into another crystal's structure, and relaxing or resizing it with learned potentials"}, "ground_state": {"method": "r²SCAN", "program": "dft", "energy_above_hull_meV_per_atom": 12, "magnetic_order": "none"}, "notes_on_the_results": {"notes": ["By Löwdin's projections, B1's p orbital along the axis of Vzz holds 0.96 electrons, and the two across it 0.86 each on average; B3's p orbital along the axis of Vzz holds 0.96 electrons, and the two across it 0.85 each on average; B4's p orbital along the axis of Vzz holds 0.96 electrons, and the two across it 0.86 each on average. These counts move charge from anions to cations, so they compare only between sites with like neighbours, and to about 0.03 electron. In our tests an imbalance of under 0.2 electron followed the gradient poorly.", "At Hf1, Hf2, Hf3 and Ta, a coarser mesh of k-points may change the gradient by up to a quarter, or by 0.04 × 10²¹ V/m² where it is small.", "Where the asymmetry is near 1, Vzz's sign and axis say little."]}, "run_times": {"this_property": ["r²SCAN single point with electric field gradients, 2 runs (8 atoms): 30 s (1,764 k-points) and 56 s (3,888 k-points) on 16 vCPUs (AMD EPYC).", "r²SCAN single point (8 atoms, 864 k-points): 21 s on 16 vCPUs (AMD EPYC).", "Together these used 29 vCPU-minutes."]}}